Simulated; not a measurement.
{"formula": "CuSn(BO3)2", "space_group": "P-1", "property": "orbital make-up of the electronic states", "method": {"name": "r²SCAN+U (U = 3 eV on Cu), with Löwdin's projections of the states", "program": "our DFT code", "known_error": "In our tests on eleven compounds of Cr to Ni, VASP's U, which acts on other orbitals than our DFT code's, gave the d states 1 to 9 points more of the valence edge, in one made the lowest empty state another band's, and moved the d states' centre up by up to 0.4 eV and the anion's p down by up to 0.6 in the five where those were compared, while another choice of orbitals often changes a share by 10 to 60% of itself."}, "notes": ["Our DFT code projects the states on free atoms' orbitals, made orthogonal by Löwdin's method, and our own script averages over energy, so counts and shares are approximate.", "A shell's centre is the mean energy of the middle 80% of its filled states, over all its element's atoms, and its marks are the means around their 10% and 90% points. Its count includes its share of the bonds, so a formally empty shell has one too.", "What a shell has below the lowest energy that is counted, as in the 2s bands of N, O and F, is left out, so its count can be short.", "Energies are from the valence-band top, and states are counted down to −12 eV, or −17 for Sn 5s. A shell may have gaps between its marks, so its centre is a mean and needn't be a level. Weight in a distant band can pull a mark far out, and the centre too.", "The U lowers the filled states of the shell that it acts on and raises the empty ones, so these figures depend on its size.", "The shares of the highest filled and the lowest empty state are means over any states that are degenerate with them. Those within 0.3 eV can differ, since a flatter band nearby can outweigh that state.", "The rest of the states lies in shells that aren't named, such as most elements' outer s, or in no orbital, as between the atoms. Most metals' empty p shells aren't projected on, so their neighbours' counts and shares take in part of that weight.", "These states are calculated without spin–orbit coupling, which would split Sn 5p.", "The remaining notes are on the crystal's structure and ground state.", "In our tests on ten oxides and oxychlorides of divalent Cu, the gap in r²SCAN with a U missed measured ones by 0.4 eV on average, and was from 1.0 too narrow to 0.4 too wide.", "r²SCAN+U can choose the wrong magnetic order, or give one to a crystal that really has none."], "caution": "The crystal's structure or ground state is in some doubt; see the notes after the results.", "values": {"filled_shells": {"Cu 3d": {"electrons_per_atom": 9.2, "centre_eV": -3.18, "lower_mark_eV": -5.4, "upper_mark_eV": -1.2}, "Sn 5s": {"electrons_per_atom": 0.7, "centre_eV": -7.52, "lower_mark_eV": -8.3, "upper_mark_eV": -3.6}, "Sn 5p": {"electrons_per_atom": 0.9, "centre_eV": -5.07, "lower_mark_eV": -6.9, "upper_mark_eV": -2.1}, "B 2p": {"electrons_per_atom": 1.0, "centre_eV": -4.86, "lower_mark_eV": -6.7, "upper_mark_eV": -2.2}, "O 2p": {"electrons_per_atom": 5.0, "centre_eV": -3.27, "lower_mark_eV": -6.7, "upper_mark_eV": -0.7}}, "shares_within_0.3_eV_of_the_valence_band_top_percent": {"O 2p": 74, "Cu 3d": 22, "the rest": 3}, "shares_within_0.3_eV_of_the_conduction_band_bottom_percent": {"Cu 3d": 72, "O 2p": 21, "B 2p": 1, "Sn 5s": 1, "the rest": 5}, "shares_of_the_highest_filled_state_percent": {"O 2p": 85, "Cu 3d": 13, "the rest": 2}, "shares_of_the_lowest_empty_state_percent": {"Cu 3d": 72, "O 2p": 20, "B 2p": 2, "Sn 5s": 1, "Sn 5p": 1, "the rest": 5}}, "structure": {"cell": {"a": 4.665, "b": 4.695, "c": 5.516, "alpha": 89.06, "beta": 67.22, "gamma": 62.21}, "sites": [["Cu", "1a", 0, 0, 0], ["Sn", "1g", 0, 0.5, 0.5], ["B", "2i", 0.4792, 0.7734, 0.2542], ["O", "2i", 0.1997, 0.0602, 0.2468], ["O", "2i", 0.2212, 0.2301, 0.7488], ["O", "2i", 0.4621, 0.4919, 0.2674]], "relaxed_in": "r²SCAN+U (U = 3 eV on Cu)", "starting_structure": "a calculated one from the Alexandria database"}, "ground_state": {"method": "r²SCAN+U", "program": "our DFT code", "energy_above_hull_meV_per_atom": 42, "magnetic_order": "antiferromagnetic"}, "notes_on_the_results": {"notes": ["The remaining notes are on the crystal's structure and ground state.", "The electrons with a U may settle in several states, and this is the lowest that a search found in this cell."]}, "run_times": {"this_property": ["Our DFT code, r²SCAN+U single point with density of states (20 atoms, 120 k-points, 960-point k-mesh for the density of states, spin-polarised): 85 s on 16 vCPUs (AMD EPYC)."]}}